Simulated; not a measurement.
{"material": "amorphous Sb₁₃Te₈₇", "family": "selector and phase-change alloys", "design": {"base": "Te", "second": "Sb", "second_percent": 13, "third": null, "third_percent": 0, "fourth": null, "fourth_percent": 0}, "nominal_atomic_percent": {"Sb": 13.0, "Te": 87.0}, "method": "One cell of this glass. A learned potential (a NEP) made a melt of about 100 atoms at 1400 K. The DFT code then cooled it on r²SCAN+rVV10's own forces, from 1200 to 300 K at 14 K/ps under 0.3 GPa, at Γ, with large-core PAW datasets, a cutoff of 300 eV, a smearing of 0.15 eV, steps of 12 fs and a loose convergence of the electrons. It then relaxed the atoms and the volume at 0 K, with its usual datasets. One cell's values scatter about the glass's. The load was chosen to bring six trial glasses near their measured densities when a learned potential cooled them. So fast a quench leaves more disorder than a real glass has, and the composition may really crystallise or unmix. The DFT code calculated the cells in r²SCAN+rVV10 at Γ, without spin. A cell counts as relaxed if no force is over 0.15 eV/Å. A learned potential proposes how the ions follow a strain or a field, and directions in which it slides are pinned. That can leave one cell's modulus a fifth too high. The moduli are Voigt's averages, an upper bound. Neighbours are counted within 0.4 Å of the sum of their covalent radii but not across four-membered rings, and their means are over the atoms. The mean bond length averages each kind of bond's median. The formation energy is from the elements' crystals, in the same build and at the same cutoff but on their own k-meshes, with no correction. The electrons' responses are plain r²SCAN's. ε∞ and the Born charges are by perturbation theory, on a shifted 2×2×2 mesh. The spectrum is the DFT code's, of independent electrons on a 2×2×2 mesh, with the empty bands raised by HSE06's shift. Tauc's line is fitted where α is 100,000 to 400,000 per cm. The index is at 1550 nm, from that spectrum alone. The index leaves out the defects' absorption, below the Tauc gap or under 0.25 eV in r²SCAN. From that cut up to the foot of the range of Tauc's fit, or to 0.2 eV above the cut if that is higher, ε₂ is capped by a curve of Tauc's form, (1 − cut/E)², which is scaled to meet the spectrum there, so that ε₂ falls to zero with no step. That shape is a choice. The cut, and the share of ε₂ that the cap keeps, are the whole glass's. A nearly gapless cell's index can be a fifth from the others'. In plain r²SCAN this cell's gap is 0.69 eV at Γ, but 0.50 eV on the spectrum's mesh, so a gap at Γ overstates its band gap.", "check_against_measurements": "None of these values has been checked against measurements.", "atoms_in_the_cell": {"Sb": 14, "Te": 90}, "density_g_per_cm3": 5.628, "youngs_modulus_gpa": null, "mean_coordination": 2.269, "mean_bond_length_angstrom": 2.829, "formation_energy_ev_per_atom": 0.081, "static_dielectric_constant": 32.993, "refractive_index": 4.385, "tauc_gap_ev": 0.831, "bulk_modulus_gpa": null, "shear_modulus_gpa": null, "electronic_dielectric_constant": 16.758, "hse06_gap_between_levels_at_gamma_ev": 0.995, "failures": [], "structure_relaxed_by_dft": {"cubic_cell_side_angstrom": 15.729, "positions_angstrom": {"Sb": [[5.886, 5.741, 2.579], [14.272, 12.077, 12.564], [0.361, 0.826, 12.464], [12.611, 5.111, 0.025], [11.862, 12.777, 8.577], [6.771, 2.293, 0.068], [12.626, 3.704, 6.321], [10.373, 0.591, 6.334], [8.477, 8.064, 7.641], [0.516, 8.197, 7.35], [1.382, 1.224, 4.698], [14.594, 10.223, 3.501], [0.369, 1.863, 8.386], [3.174, 13.468, 1.163]], "Te": [[0.28, 13.867, 10.015], [12.942, 8.235, 5.962], [6.342, 9.241, 4.124], [10.721, 13.403, 15.012], [8.25, 4.042, 6.82], [4.578, 3.863, 0.945], [1.826, 5.809, 2.356], [13.738, 2.289, 13.383], [3.01, 1.801, 9.387], [10.969, 2.148, 0.382], [13.814, 6.282, 8.473], [7.263, 0.104, 12.157], [8.439, 8.285, 0.344], [7.46, 1.482, 6.071], [9.375, 15.534, 0.533], [5.021, 12.528, 3.085], [5.282, 7.398, 14.837], [2.244, 10.156, 6.122], [15.097, 14.592, 3.022], [2.942, 3.811, 11.285], [4.86, 11.211, 13.094], [10.908, 8.868, 14.631], [15.333, 7.211, 4.826], [13.719, 8.135, 10.905], [9.181, 9.447, 4.473], [8.696, 4.315, 12.821], [5.215, 7.659, 6.08], [11.113, 9.204, 10.749], [2.805, 13.025, 10.908], [4.305, 9.669, 0.212], [11.122, 12.458, 11.588], [14.182, 2.817, 3.002], [2.371, 6.25, 8.313], [4.143, 1.595, 4.152], [8.542, 4.538, 15.654], [10.61, 3.472, 8.284], [4.17, 12.84, 8.514], [15.009, 11.218, 9.996], [0.747, 3.604, 6.189], [13.44, 0.986, 1.047], [1.495, 15.339, 6.99], [8.291, 12.383, 6.05], [13.371, 0.574, 6.574], [6.065, 5.822, 9.932], [13.873, 9.461, 13.59], [7.902, 11.089, 1.178], [12.926, 15.416, 9.155], [5.704, 15.124, 8.276], [1.166, 12.471, 13.793], [4.695, 5.025, 5.041], [7.97, 11.297, 10.367], [4.087, 0.377, 0.758], [2.877, 6.371, 13.808], [6.704, 10.333, 8.078], [11.333, 6.381, 13.512], [8.531, 7.112, 10.322], [6.847, 9.5, 12.169], [3.366, 8.327, 9.92], [6.097, 13.147, 14.662], [8.332, 4.321, 3.125], [5.133, 15.053, 5.529], [0.338, 7.123, 0.318], [9.583, 0.616, 10.688], [10.191, 13.988, 4.466], [12.97, 3.533, 10.993], [14.14, 12.387, 1.583], [12.298, 12.572, 5.607], [1.063, 10.493, 1.788], [1.922, 13.745, 3.677], [9.851, 7.308, 2.73], [4.39, 15.26, 13.809], [15.154, 4.745, 14.579], [7.354, 13.88, 2.309], [0.124, 14.847, 14.722], [7.517, 1.657, 2.763], [10.657, 11.599, 1.408], [1.097, 3.151, 1.969], [1.857, 8.388, 12.201], [2.376, 2.407, 13.622], [11.43, 15.149, 12.366], [15.379, 4.718, 10.18], [10.802, 9.709, 8.035], [15.555, 11.494, 5.888], [11.134, 6.231, 5.45], [9.156, 13.812, 8.297], [11.108, 2.463, 4.233], [6.437, 2.785, 12.396], [3.223, 8.865, 2.743], [13.503, 7.35, 1.498], [7.009, 3.284, 9.482]]}}, "notes_on_the_results": {"why_null": "Values of youngs_modulus_gpa, bulk_modulus_gpa and shear_modulus_gpa that aren't known to be sound are left out."}, "run_times": ["melt and quench on a learned NEP in LAMMPS, and an anneal on PET-MAD-S 1.6, of which only 4 hot melts are used here, 6 runs (97 to 104 atoms): 665 to 1,443 s each on 4 vCPUs (AMD EPYC, Intel Xeon).", "r²SCAN+rVV10 dynamics in the DFT code, for one of a quench's four stages, 16 runs (97 to 104 atoms): 2,828 to 7,747 s each on 16 vCPUs (AMD EPYC, Intel Xeon).", "r²SCAN+rVV10 relaxation, 4 runs (97 to 104 atoms): 226 to 1,083 s each on 8 vCPUs (Intel Xeon).", "r²SCAN+rVV10 elastic constants in the DFT code, with the ions' moves proposed by the learned potential PET-MAD-S 1.6, 4 runs (97 to 104 atoms): 210 to 668 s each on 16 vCPUs (AMD EPYC, Intel Xeon).", "r²SCAN optical spectrum and HSE06 levels in the DFT code, 4 runs (97 to 104 atoms): 125 to 271 s each on 16 vCPUs (AMD EPYC, Intel Xeon).", "r²SCAN response to a field in the DFT code, 4 runs (97 to 104 atoms): 680 to 2,232 s each on 16 vCPUs (AMD EPYC, Intel Xeon).", "r²SCAN+rVV10 force constants in the DFT code, along moves proposed by the learned potential PET-MAD-S 1.6, 4 runs (97 to 104 atoms): 166 to 228 s each on 16 vCPUs (AMD EPYC, Intel Xeon)."]}